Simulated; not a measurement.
{"formula": "CsBaMoF6", "space_group": "Imma", "property": "refractive index and optical absorption", "method": {"name": "r²SCAN+U by independent particles, moved to HSE06's gap, without excitons, local fields, phonons or spin–orbit coupling", "program": "dft", "known_error": "We have no test on magnets, and in our tests on 54 other crystals with direct gaps over 1.2 eV, it missed the refractive index measured below the gap by 3% on average."}, "notes": ["In a magnet one shift for all transitions is crude, and those within an ion's own shell, which colour many such crystals, are missing.", "The onsets share the error of HSE06's gap. In our one test on a magnet of a 4d or 5d metal HSE06's gap was about 2 eV wider than the measured one, and in 44 magnetic insulators of 3d metals it missed by 0.7 eV on average.", "The remaining notes are on the crystal's structure and ground state.", "The gap in r²SCAN+U may be too narrow, but a U on Mo or W can also open a gap in a crystal that is really a metal.", "r²SCAN+U can choose the wrong magnetic order, or give one to a crystal that really has none."], "caution": "The crystal's structure or ground state is in some doubt; see the notes after the results.", "values": {"refractive_index_at_long_wavelengths": 1.54, "electronic_permittivity": 2.36, "refractive_index_at_589_nm": 1.55, "refractive_index_at_589_nm_by_polarisation": {"along a": 1.54, "along b": 1.56, "along c": 1.55}, "birefringence_at_long_wavelengths": 0.021, "birefringence_at_589_nm": 0.021, "abbe_number": 60, "onset_of_direct_absorption_at_1_per_μm_eV": 6.33, "onset_above_band_gap_eV": 2.67, "onset_of_direct_absorption_at_10_per_μm_eV": 7.85, "direct_absorption_at_589_nm_per_μm": 0, "efficiency_of_an_ideal_solar_cell_0.5_μm_thick_by_direct_absorption_percent": 0.0}, "structure": {"cell": {"a": 7.827, "b": 8.553, "c": 10.882}, "sites": [["Cs", "4e", 0, 0.25, 0.5958], ["Ba", "4a", 0, 0, 0], ["Mo", "4c", 0.25, 0.25, 0.25], ["F", "4e", 0, 0.25, 0.1787], ["F", "4e", 0, 0.25, 0.8762], ["F", "16j", 0.2132, 0.0815, 0.3808]], "relaxed_in": "r²SCAN+U (U = 2.7 eV on Mo)", "starting_structure": "a calculated one from the Alexandria database"}, "ground_state": {"method": "r²SCAN+U", "program": "dft", "energy_above_hull_meV_per_atom": 28, "magnetic_order": "ferromagnetic", "kind_of_order_is_decided_in_this_method": false}, "notes_on_the_results": {"notes": ["Every transition is moved up by 0.03 eV, which makes the least direct gap 3.67 eV, as in HSE06. That is also its band gap, to within 0.02 eV.", "The transition across r²SCAN+U's least direct gap, at Γ, is forbidden or nearly so: its Kane energy 2|p|²/m is under 0.01 eV. No transition at that point up to 3.0 eV higher has a mean Kane energy of 1 eV.", "Direct absorption that is under 1 per μm, but can still matter in a thick piece, begins at the least direct gap of 3.67 eV.", "Some polarisation reaches 1 per μm at 4.40 eV, and each has done so by 6.64 eV. But they don't all reach it at once until 6.84 eV. By axis, it is first reached at 4.40 eV along a, 6.14 eV along b and 6.63 eV along c.", "Up to 11 eV, the mean ε₂, smoothed by 0.1 eV, has a peak of 2.4 at 10.1 eV.", "The remaining notes are on the crystal's structure and ground state.", "The magnetic order is undecided, since the lowest states are too close to rank with confidence.", "The gap depends on the order: in r²SCAN+U and on the same k-points, another state, with opposed spins and no net moment, has a gap that is 0.11 eV wider."]}, "run_times": {"this_property": ["HSE06 single point with band energies (18 atoms, 16 k-points, bands at 3 k-points, spin-polarised): 52 s on 16 vCPUs (Intel Xeon).", "PBEsol+U single point (18 atoms, 2×2×2 k-mesh, spin-polarised): 15 s on 4 vCPUs (Intel Xeon).", "HSE06 single point (18 atoms, 16 k-points, spin-polarised): 33 s on 16 vCPUs (Intel Xeon).", "r²SCAN+U single point with independent-particle optics (18 atoms, 128 k-points, 168 bands, k·p interpolation between the k-points, spin-polarised): 88 s on 16 vCPUs (Intel Xeon).", "r²SCAN+U single point with independent-particle optics (18 atoms, 128 k-points, 1 k-point for the optics, 57 empty bands, spin-polarised): 55 s on 16 vCPUs (Intel Xeon).", "Together these used 62 vCPU-minutes."]}}